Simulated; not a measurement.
{"material": "amorphous SiO₂/largely crystalline HfO₂ with an oxide layer of 50% Ge and 50% Rb, at 3.6×10¹⁴ cations/cm²", "family": "thinner and thicker dipole layers between amorphous silica and largely crystalline hafnia", "design": {"dopant": "Rb", "codopant": "Ge", "share": 50, "cations": 4}, "added_cations_1e14_per_cm2": {"Ge": 1.81, "Rb": 1.81}, "method": "Learned potentials made this structure. NEP89 quenched the two films, and PET-MAD relaxed them, and then, with every mass set to 25 u, melted the middle of the stack at 5000 K, held it at 3200 K for 4.5 ps, cooled it to 1400 K in 9 ps and then to 100 K, and relaxed it. r²SCAN at 500 eV (PAW, Γ point, dipole correction) then relaxed it for up to 12 steps, towards 0.12 eV/Å. Atoms tagged 0 stayed where the potentials put them, and those tagged 2 moved as one body. The undoped stacks' and crystalline oxides' values were calculated beforehand in the DFT code, with the same PAW files. A threshold shift is the vacuum step of a blank, which is the same stack with a layer of HfO₂, less this stack's. The blank's layer has as many cations as this one. What HSE06 adds to the blank is taken from a blank with eight. No cell was tested for whether bonds still join the silica to the hafnia.", "check_against_measurements": "At this dose the method failed its check. With La, Al and Y, mean shifts from the blank were 0.165 V off, where predicting no shift gives 0.166, though the three came out in the measured order. From the stack with no layer, which wasn't the check's zero, they were 0.05 V off. The measured values were interpolated or scaled from other doses, and the other elements and quantities are unchecked at this one. No measured shift was compared for Ge. No measured shift was compared for Rb.", "limits": "There is no silicon channel, gate metal or fixed charge, and the layer was put at the interface by hand. The potentials have no explicit long-range electrostatics. PET-MAD's energies favour large dipoles more than r²SCAN's do, so it probably exaggerates differences between layers. The slab's free faces can set its gap. The melt's height is fixed by an assumed volume for each oxide, which the added thickness mostly repeats.", "note": "This is one small glass. Its step scatters from glass to glass by 0.6 to 1.2 V, depending on the layer, so only the mean of many is a prediction. A state's shares are as the DFT code divides it among the atoms, and another division would give other shares.", "zero_of_the_shifts": "The blank only adds HfO₂ to HfO₂, which should shift nothing, yet its vacuum step lies 0.21 ± 0.05 V from that of the stack with no layer, for an unknown cause. So the zero of these shifts is unsure by about that much, and those from the blank were mostly more negative than the measured ones.", "threshold_shift_of_all_cells_V": {"mean": -0.811, "standard_error": 0.086, "cells": 125, "mean_from_the_stack_with_no_layer": -0.596}, "r2SCAN": {"vacuum_step_hafnia_less_silica_eV": 0.43, "slab_gap_eV": 2.933, "highest_filled_state_shares": {"O": 0.95, "Si": 0.0, "Hf": 0.04, "Ge": 0.0, "Rb": 0.0}, "lowest_empty_state_shares": {"O": 0.57, "Si": 0.06, "Hf": 0.02, "Ge": 0.34, "Rb": 0.01}, "threshold_shift_V": -1.701, "largest_force_left_eV_per_angstrom": 0.077, "dopants": {"Ge": {"effective_coordination_number": 4.1, "oxygen_bond_angstrom": 1.781, "share_of_its_oxygens_on_Si": 0.38, "share_of_its_oxygens_on_Hf": 0.5}, "Rb": {"effective_coordination_number": 7.1, "oxygen_bond_angstrom": 3.057, "share_of_its_oxygens_on_Si": 0.5, "share_of_its_oxygens_on_Hf": 0.69}}, "Si_O_Si_bridges": 45, "oxygens_on_one_Si": 6, "O_O_bonds": 0}, "structure_from_the_learned_potentials": {"cell_angstrom": [10.5, 10.5, 28.0], "elements": "O Si O O O Si Si Si Si O O Si O O O O Si O O O O O O Si O Si O O O O O Si O O O O Si O O Si O O Si O Si Si O O O Si Si Si Si O Si Si O Si O O O Si Si O O O O O O O O O O Hf O O O Hf Hf Hf O O O Hf O O O O Hf Hf Hf Hf O Hf Hf O O O O O Hf Hf O O O Hf Hf Hf O O O O O O O Hf O O O O O O O Hf O O Hf Hf Hf O O Hf O O O O Hf O O O O O O Hf Ge O Rb Ge O Rb O O O", "tags": "100111011111110000011000110101110111101010111000010100011101000001110001222211122121211111112122112221212221222211121112211212122111221122112212111111111", "positions_angstrom": [[3.166, 3.41, 13.106], [4.524, 10.298, 5.831], [1.972, 4.996, 6.377], [3.27, 0.142, 9.688], [8.531, 6.943, 13.881], [3.285, 4.831, 12.36], [3.104, 3.962, 6.948], [0.369, 8.312, 11.601], [5.788, 9.693, 11.089], [1.098, 8.725, 10.173], [6.028, 7.797, 13.648], [2.459, 1.958, 13.354], [2.314, 1.214, 11.898], [7.562, 2.624, 9.941], [4.598, 0.019, 7.469], [3.506, 0.895, 5.168], [0.924, 6.164, 6.843], [7.426, 4.479, 6.225], [9.435, 8.549, 8.541], [1.213, 7.982, 12.888], [9.85, 9.511, 12.081], [1.912, 10.171, 6.773], [0.801, 6.593, 8.412], [9.848, 1.529, 6.176], [3.321, 1.057, 14.381], [6.288, 4.568, 12.174], [3.828, 8.836, 5.607], [8.177, 1.164, 12.061], [4.62, 3.964, 6.281], [2.653, 5.94, 13.305], [2.49, 4.833, 10.932], [0.075, 7.691, 9.345], [3.237, 8.404, 8.126], [6.214, 2.924, 12.206], [4.813, 5.194, 12.017], [3.45, 8.407, 14.156], [2.837, 1.513, 10.4], [7.57, 10.186, 7.425], [6.885, 4.906, 13.598], [2.565, 8.672, 6.652], [8.786, 0.116, 9.825], [9.697, 3.078, 6.582], [6.97, 1.91, 11.238], [4.831, 9.604, 12.351], [4.897, 9.006, 13.879], [2.15, 1.126, 6.051], [9.974, 0.565, 7.489], [9.91, 5.659, 6.459], [6.497, 2.114, 6.812], [2.889, 3.784, 9.768], [7.138, 0.727, 6.241], [8.653, 10.294, 11.378], [8.919, 4.444, 6.93], [8.658, 4.427, 8.549], [4.135, 9.626, 8.754], [7.35, 4.148, 9.45], [5.279, 8.98, 9.736], [2.25, 7.342, 13.98], [6.092, 4.233, 8.427], [6.011, 0.726, 10.707], [2.488, 2.455, 6.947], [8.942, 10.105, 8.307], [6.124, 3.7, 6.883], [1.508, 7.546, 6.169], [8.492, 1.073, 5.396], [7.111, 5.008, 10.812], [7.362, 9.147, 11.566], [9.984, 7.141, 10.808], [3.309, 4.565, 8.413], [6.03, 0.002, 5.296], [0.724, 1.404, 5.319], [1.775, 2.549, 9.642], [3.593, 2.694, 21.014], [5.343, 3.811, 21.295], [0.096, 5.221, 20.813], [5.336, 5.182, 22.764], [1.997, 9.439, 18.921], [7.119, 0.931, 18.774], [7.026, 7.952, 18.417], [7.096, 1.228, 22.405], [7.094, 10.472, 20.823], [8.89, 3.957, 19.284], [1.842, 10.432, 22.777], [6.743, 6.172, 15.162], [7.09, 7.945, 21.006], [5.076, 1.184, 19.103], [0.027, 4.61, 17.523], [9.2, 1.262, 18.955], [1.854, 1.007, 15.862], [3.775, 2.754, 18.625], [1.765, 8.104, 17.166], [10.38, 6.102, 18.748], [3.581, 5.222, 20.813], [7.117, 4.575, 18.434], [8.847, 3.81, 21.298], [8.84, 5.185, 22.765], [10.385, 7.985, 17.909], [5.413, 8.851, 19.303], [8.848, 10.432, 22.775], [5.344, 10.433, 22.778], [5.341, 9.063, 21.305], [4.013, 6.026, 17.386], [3.59, 10.47, 20.821], [3.251, 1.123, 17.337], [0.096, 2.695, 21.016], [3.587, 6.473, 22.399], [1.844, 3.812, 21.302], [10.478, 2.874, 18.586], [0.095, 10.473, 20.817], [0.089, 7.947, 21.009], [5.347, 2.375, 22.824], [1.836, 7.625, 22.828], [8.37, 6.441, 18.7], [5.327, 3.881, 19.252], [7.426, 4.943, 16.47], [3.594, 1.226, 22.405], [7.198, 7.946, 16.327], [1.014, 9.788, 16.237], [3.772, 8.31, 17.255], [1.846, 2.375, 22.832], [5.341, 7.623, 22.827], [7.958, 9.803, 14.206], [7.082, 2.608, 17.811], [7.088, 6.476, 22.394], [1.866, 3.208, 19.226], [7.086, 5.221, 20.809], [3.932, 9.984, 18.528], [8.841, 9.063, 21.301], [0.095, 1.224, 22.405], [1.624, 7.052, 15.41], [6.307, 10.117, 17.419], [9.992, 10.161, 17.901], [7.097, 2.696, 21.011], [8.837, 7.625, 22.825], [8.627, 10.431, 16.574], [2.015, 6.378, 18.209], [1.839, 9.063, 21.302], [3.589, 7.946, 21.014], [3.744, 4.064, 17.16], [5.764, 6.291, 18.285], [1.84, 5.183, 22.775], [8.844, 2.376, 22.831], [8.469, 9.276, 19.084], [0.089, 6.477, 22.398], [7.736, 8.325, 13.362], [1.111, 2.125, 14.25], [10.227, 4.696, 14.74], [7.138, 9.705, 15.86], [4.831, 6.108, 15.6], [5.645, 2.552, 15.264], [5.512, 9.969, 15.0], [0.424, 1.616, 17.136], [4.017, 2.696, 10.33]]}, "structure_after_r2SCAN": {"cell_angstrom": [10.5, 10.5, 28.0], "elements": "O Si O O O Si Si Si Si O O Si O O O O Si O O O O O O Si O Si O O O O O Si O O O O Si O O Si O O Si O Si Si O O O Si Si Si Si O Si Si O Si O O O Si Si O O O O O O O O O O Hf O O O Hf Hf Hf O O O Hf O O O O Hf Hf Hf Hf O Hf Hf O O O O O Hf Hf O O O Hf Hf Hf O O O O O O O Hf O O O O O O O Hf O O Hf Hf Hf O O Hf O O O O Hf O O O O O O Hf Ge O Rb Ge O Rb O O O", "tags": "100111011111110000011000110101110111101010111000010100011101000001110001222211122121211111112122112221212221222211121112211212122111221122112212111111111", "positions_angstrom": [[3.17, 3.392, 13.092], [4.524, 10.298, 5.831], [1.972, 4.996, 6.377], [3.257, 0.141, 9.67], [8.537, 6.906, 13.839], [3.275, 4.822, 12.361], [3.104, 3.962, 6.948], [0.363, 8.312, 11.598], [5.792, 9.687, 11.085], [1.094, 8.723, 10.166], [6.009, 7.773, 13.626], [2.448, 1.946, 13.362], [2.327, 1.211, 11.894], [7.552, 2.619, 9.93], [4.598, 0.019, 7.469], [3.506, 0.895, 5.168], [0.924, 6.164, 6.843], [7.426, 4.479, 6.225], [9.435, 8.549, 8.541], [1.212, 7.973, 12.872], [9.853, 9.519, 12.059], [1.912, 10.171, 6.773], [0.801, 6.593, 8.412], [9.848, 1.529, 6.176], [3.298, 1.05, 14.395], [6.275, 4.574, 12.179], [3.828, 8.836, 5.607], [8.176, 1.166, 12.054], [4.62, 3.964, 6.281], [2.638, 5.925, 13.304], [2.484, 4.822, 10.926], [0.072, 7.692, 9.349], [3.237, 8.404, 8.126], [6.212, 2.932, 12.192], [4.798, 5.185, 11.988], [3.441, 8.387, 14.131], [2.839, 1.509, 10.398], [7.57, 10.186, 7.425], [6.84, 4.915, 13.609], [2.565, 8.672, 6.652], [8.779, 0.118, 9.819], [9.697, 3.078, 6.582], [6.966, 1.909, 11.238], [4.821, 9.586, 12.33], [4.887, 8.99, 13.861], [2.15, 1.126, 6.051], [9.974, 0.565, 7.489], [9.91, 5.659, 6.459], [6.497, 2.114, 6.812], [2.887, 3.777, 9.769], [7.138, 0.727, 6.241], [8.641, 10.291, 11.377], [8.919, 4.444, 6.93], [8.658, 4.427, 8.549], [4.135, 9.626, 8.754], [7.348, 4.146, 9.458], [5.289, 8.987, 9.716], [2.235, 7.329, 13.978], [6.092, 4.233, 8.427], [6.005, 0.725, 10.712], [2.488, 2.455, 6.947], [8.942, 10.105, 8.307], [6.124, 3.7, 6.883], [1.508, 7.546, 6.169], [8.492, 1.073, 5.396], [7.112, 5.008, 10.814], [7.359, 9.149, 11.551], [9.981, 7.138, 10.8], [3.309, 4.565, 8.413], [6.03, 0.002, 5.296], [0.724, 1.404, 5.319], [1.775, 2.545, 9.635], [3.519, 2.679, 21.013], [5.269, 3.795, 21.295], [0.022, 5.206, 20.813], [5.263, 5.166, 22.764], [1.904, 9.451, 18.899], [7.049, 0.921, 18.801], [6.954, 7.952, 18.428], [7.022, 1.212, 22.404], [7.02, 10.456, 20.822], [8.818, 3.951, 19.286], [1.768, 10.416, 22.776], [6.677, 6.161, 15.201], [7.017, 7.93, 21.005], [5.006, 1.18, 19.095], [-0.04, 4.61, 17.54], [9.135, 1.255, 18.951], [1.786, 0.997, 15.867], [3.702, 2.751, 18.628], [1.7, 8.097, 17.169], [10.303, 6.102, 18.766], [3.508, 5.206, 20.813], [7.047, 4.56, 18.457], [8.773, 3.794, 21.298], [8.766, 5.169, 22.765], [10.326, 7.981, 17.919], [5.348, 8.868, 19.298], [8.775, 10.417, 22.774], [5.27, 10.417, 22.778], [5.267, 9.047, 21.305], [3.949, 6.01, 17.405], [3.516, 10.455, 20.821], [3.172, 1.122, 17.343], [0.022, 2.679, 21.015], [3.513, 6.457, 22.398], [1.77, 3.797, 21.301], [10.405, 2.866, 18.589], [0.021, 10.457, 20.817], [0.016, 7.931, 21.008], [5.273, 2.359, 22.824], [1.762, 7.61, 22.828], [8.302, 6.438, 18.698], [5.248, 3.881, 19.248], [7.37, 4.927, 16.481], [3.521, 1.21, 22.404], [7.161, 7.931, 16.316], [0.974, 9.776, 16.216], [3.703, 8.304, 17.266], [1.772, 2.359, 22.831], [5.267, 7.607, 22.826], [7.965, 9.767, 14.204], [7.02, 2.599, 17.826], [7.014, 6.46, 22.394], [1.795, 3.2, 19.22], [7.012, 5.205, 20.809], [3.851, 9.986, 18.539], [8.768, 9.047, 21.301], [0.022, 1.208, 22.405], [1.583, 7.052, 15.395], [6.272, 10.115, 17.409], [9.945, 10.147, 17.927], [7.024, 2.68, 21.01], [8.763, 7.609, 22.825], [8.61, 10.413, 16.561], [1.958, 6.368, 18.198], [1.765, 9.047, 21.301], [3.515, 7.93, 21.014], [3.686, 4.054, 17.152], [5.698, 6.298, 18.289], [1.766, 5.167, 22.775], [8.771, 2.36, 22.831], [8.401, 9.279, 19.075], [0.016, 6.461, 22.398], [7.723, 8.29, 13.382], [1.08, 2.116, 14.217], [10.182, 4.645, 14.796], [7.122, 9.698, 15.868], [4.774, 6.11, 15.612], [5.607, 2.535, 15.298], [5.516, 9.96, 14.965], [0.376, 1.619, 17.132], [4.022, 2.688, 10.302]]}, "run_times": ["melt and quench of 2 cells with the learned potential PET-MAD, 64 runs (153 atoms): 1,929 to 5,661 s each on 4 vCPUs (AMD EPYC, Intel Xeon).", "r²SCAN relaxation, 128 runs (153 atoms): 96 to 841 s each on 16 vCPUs (AMD EPYC, Intel Xeon).", "HSE06 single point, 4 runs (153 atoms): 446 to 728 s each on 16 vCPUs (AMD EPYC, Intel Xeon)."]}